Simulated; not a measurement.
{"property": "XPS core-level shifts at a defect", "host": "wurtzite ZnO", "formula": "ZnO", "space_group": "P6_3mc", "defect": "In on a site of Zn next to a vacancy of Zn", "symbol": "In_Zn–v_Zn(-1)", "charge": -1, "series": ["Core-level shifts of In in wurtzite ZnO", "Core-level shifts of the host's atoms around a guest on a site of Zn next to a vacancy of Zn in wurtzite ZnO"], "method": "Every value is calculated by DFT, and not measured, in the plane-wave PAW program VASP 6.6.1. The cell has 140 sites, on a lattice from r²SCAN in our DFT code, with one mean-value k-point, a cutoff of 410 eV, a finer grid for the density than usual and the PAW files In_d, O and Zn. The start is the lowest state of this charge in an earlier search of many sites, shapes and spins, in r²SCAN and HSE06. Its relaxation is in the meta-GGA r²SCAN, as a closed shell. That state's bonds, charges and core levels are used to choose at most three atoms, within 5.5 Å of the defect. On that structure, r²SCAN, the screened hybrid HSE06 and the GGA PBEsol give each one's binding energy as the difference of two total energies (ΔSCF), without and with a whole core hole. Its electron leaves the cell, the valence electrons relax, and the atoms and the other core electrons are held. The hole has no spin, and there is no spin–orbit coupling. Such an energy holds a constant of the PAW file, so only its shift is given, from a reference in the same supercell. Our own code aligns each cell with the perfect one by its far atoms' core levels, and takes out the potential of a charged defect's images, as Kumagai and Oba's point charges (Phys. Rev. B 89, 195205) in the crystal's calculated static permittivity. Bader charges are from critic2, with the smooth valence density summed in the whole density's basins, so they can differ from all-electron ones. The warm-ups start from neutral atoms' density, which in a charged cell draws a harmless warning from VASP's mixer (BRMIX).", "definitions": "A positive shift is to a higher binding energy. It's that between two peaks of one sample, with one Fermi level, in the limit of few defects. A defect that moves the Fermi level also moves all the peaks together, which isn't counted. A charged defect's own potential is counted, with no screening by free carriers or by a nearby defect of the other sign. The initial-state part is from the Kohn–Sham core level in the ground state, and the screening part is the rest, which is negative where the electrons screen the hole better than at the reference. The final state is the one that an SCF with a closed shell reached, and there are no satellites, widths or intensities. Few atoms lie beside a dilute defect, so a shift doesn't show that its peak could be seen. A small v is a vacancy.", "lab_check": "This method missed its lab check, whose mark was a mean miss of 25%. On 36 shifts of a host's atom with one or two known bonds changed, r²SCAN's mean miss was 0.63 eV, or 56% of the measured shifts' mean size (59% in HSE06 and 52% in PBEsol). Of the 34 that were measured at 0.3 eV or more, it gave 33 the right sign and 1 almost no shift, but it gave the smaller shift of Si–H in silicon the wrong sign. All are lines of O, C, Si, Ge or As, so no metal's line was checked, and none was measured at a lone defect in a bulk crystal. They are of the same bond at a surface, at an interface or in a film, where its strain, screening and charge differ. Our shift was too large in 13 of the 14 where our defect was charged (mostly O–H), and too small in 15 of the 22 where it was neutral. On 6 shifts between two forms of a guest, mostly in heavily doped or implanted samples, r²SCAN's mean miss was 2.55 eV (89%), with every sign right. Most of that miss is from two shifts in SiO₂ between forms of opposite charge, which it made about 2.5 times too large.", "known_error": "In our tests in r²SCAN, a cell about twice as large moved 35 shifts at 16 charged defects by a mean 0.02 eV (1.5% of their mean size) and at most 0.08, and 12 shifts at 6 neutral ones by a mean 0.04 eV (6%) and at most 0.15, at a deep defect in silicon. A cutoff of 600 eV with harder PAW files for the light elements moved 20 shifts by a mean 0.01 eV (0.7%). Like atoms' core levels in the perfect cells differ by up to 0.04 eV, and mostly by under 0.01, so a shift of under 0.1 eV means little. Searching 61 defects again, with three times the random moves, found a lower state at 7 of their 183 stable charges (4%).", "lines": [{"line": "In 3d", "atom": "In1", "which": "the defect's own In", "neighbours_in_r²SCAN": "4 O at 1.99 to 2.20 Å", "Bader_charge_in_r²SCAN_e": 1.83, "against": "the line of In_Zn(+1) in the same crystal", "shift_eV": {"r²SCAN": -1.05, "HSE06": -1.1, "PBEsol": -1.0}, "agreement_between_methods": "The three methods agree on the sign. They span 0.10 eV, or 10% of their mean size.", "parts_in_r²SCAN_eV": {"initial_state": -1.06, "screening": 0.01}, "alignment_and_images_included_in_r²SCAN_eV": -0.79, "reference_sites_in_r²SCAN": [{"neighbours": "4 O at 2.06 to 2.07 Å", "Bader_charge_e": 1.8}]}, {"line": "O 1s", "atom": "O2", "which": "the O whose bonds the defect changes most, or one of several such, which is on or near a site of its own, 2.0 Å from the nearest part of the defect", "neighbours_in_r²SCAN": "2 Zn at 1.91 Å and 1 In at 1.99 Å", "Bader_charge_in_r²SCAN_e": -1.23, "against": "the line of O in the perfect crystal", "shift_eV": {"r²SCAN": -0.93, "HSE06": -0.92, "PBEsol": -0.92}, "agreement_between_methods": "The three methods agree on the sign. They span 0.01 eV, or 1% of their mean size.", "parts_in_r²SCAN_eV": {"initial_state": -0.94, "screening": 0.01}, "alignment_and_images_included_in_r²SCAN_eV": -0.31, "reference_sites_in_r²SCAN": [{"neighbours": "4 Zn at 1.97 to 1.98 Å", "Bader_charge_e": -1.27}]}, {"line": "O 1s", "atom": "O6", "which": "of the O at and around the defect, the one with the largest initial-state shift, which is on or near a site of its own, 2.1 Å from the nearest part of the defect", "neighbours_in_r²SCAN": "3 Zn at 1.88 to 1.89 Å", "Bader_charge_in_r²SCAN_e": -1.24, "against": "the line of O in the perfect crystal", "shift_eV": {"r²SCAN": -1.53, "HSE06": -1.6, "PBEsol": -1.46}, "agreement_between_methods": "The three methods agree on the sign. They span 0.14 eV, or 9% of their mean size.", "parts_in_r²SCAN_eV": {"initial_state": -1.58, "screening": 0.05}, "alignment_and_images_included_in_r²SCAN_eV": -0.29, "reference_sites_in_r²SCAN": [{"neighbours": "4 Zn at 1.97 to 1.98 Å", "Bader_charge_e": -1.27}]}], "structure_in_r²SCAN": {"shape": "One In lies 0.35 Å from a 4-fold site of Zn, with 4 O at 1.99 to 2.20 Å. A 4-fold site of Zn is empty, 2.89 Å from the In.", "largest_force_eV_per_Å": 0.04, "nearest_and_most_shifted_atoms": {"columns": "atom, x, y and z (Å from the defect's middle), Bader charge (e), and initial-state shift (eV; In 3d, O 1s and Zn 2p) from its own site in the perfect crystal, or for one of the defect's own atoms from its reference", "rows": ["In1 -0.777 0.449 1.131 +1.83 -1.06", "O2 0.944 -0.545 1.062 -1.23 -0.94", "O3 -2.579 -0.514 0.808 -1.27 +0.01", "O4 -0.843 2.493 0.817 -1.27 +0.02", "O5 -0.989 0.581 -1.561 -1.26 -1.00", "O6 2.547 0.578 -1.782 -1.24 -1.58", "O7 0.780 -2.501 -1.798 -1.24 -1.56", "O8 -0.861 0.489 3.331 -1.28 -0.17", "Zn9 -0.777 0.461 -3.504 +1.27 -0.33", "Zn10 -2.544 -0.487 -1.225 +1.26 -0.37", "Zn11 -0.854 2.464 -1.215 +1.26 -0.36", "Zn12 2.362 0.472 -3.661 +1.27 -0.66", "Zn13 0.783 -2.291 -3.675 +1.27 -0.66", "Zn14 3.982 -0.455 -1.125 +1.27 -0.70", "Zn15 2.389 -3.221 -1.132 +1.27 -0.68", "Zn16 -0.825 -3.228 -1.139 +1.27 -0.65"]}, "references": {"In_Zn(+1)": "One In lies on a 4-fold site of Zn, with 4 O at 2.06 to 2.07 Å."}, "primitive_cell_Å": ["3.2354 0.0000 0.0000", "-1.6177 2.8020 0.0000", "0.0000 0.0000 5.2115"], "supercell_matrix": [[2, 4, -1], [1, -3, -1], [-4, -3, -1]], "nearest_image_Å": 12.4}, "run_times": ["r²SCAN relaxation in VASP, with core levels and a triplet's single point, 2 runs (139 to 140 atoms): 555 to 1,315 s each on 16 vCPUs (AMD EPYC).", "r²SCAN relaxation of the perfect cell in VASP, with core levels (140 atoms): 606 s on 16 vCPUs (AMD EPYC).", "r²SCAN single point in VASP, and its Bader charges in critic2, 3 runs (139 to 140 atoms): 472 to 525 s each on 16 vCPUs (AMD EPYC, Intel Xeon).", "r²SCAN single points without a core hole and with each, in VASP, from a semilocal warm-up, 3 runs (139 to 140 atoms): 648 to 2,375 s each on 16 vCPUs (AMD EPYC).", "HSE06 single point without a core hole, in VASP, from a semilocal warm-up, 3 runs (139 to 140 atoms): 999 to 1,502 s each on 16 vCPUs (AMD EPYC, Intel Xeon).", "HSE06 single point with a core hole, in VASP, from a semilocal warm-up, 5 runs (139 to 140 atoms): 1,223 to 1,996 s each on 16 vCPUs (AMD EPYC, Intel Xeon).", "PBEsol single points without a core hole and with each, in VASP, from a semilocal warm-up, 3 runs (139 to 140 atoms): 512 to 603 s each on 16 vCPUs (AMD EPYC).", "PBEsol single point without a core hole, in VASP, from a semilocal warm-up (140 atoms): 241 s on 16 vCPUs (AMD EPYC)."]}